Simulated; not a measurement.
{"formula": "BN", "space_group": "P6_3/mmc", "property": "a dopant's or impurity's charge states, levels and formation energy", "of": {"defect": "interstitial P"}, "series": ["Guests between the atoms in BN (P6_3/mmc)", "P between the atoms in different crystals"], "results": {"r²SCAN+rVV10": {"method": {"name": "r²SCAN+rVV10 supercell at one k-point, searched from several starting structures in PBEsol, corrected for its size, and set against HSE06's band edges, with the energies of the states that are stable or nearly so from a larger supercell of 200 atoms", "program": "VASP 6.6.1 for the supercells and the alignment of the band edges, and our DFT code for the host's permittivities, gap in HSE06 and competing phases, with our own scripts for the search, the relaxations and the size correction", "known_error": "As it's run here, against 10 measured levels of interstitials (all in Si or Ge), this method was 0.08 eV off on average, or 7% of the gap (18% at worst), where guessing mid-gap is 27% off. Any that it didn't find in the gap (2) count as at its edge. That passed our mark. The tests of the method as it's run here weren't blind: the calculation, and our rules for which values count, were refined after results on those cases had been seen, though nothing was fitted to them. Formation energies were checked only for 8 interstitial 3d metals in Si, and were 0.43 eV (16%) from measured ones on average, and mostly too low.", "formation_energies": "They are VASP's, all raised by 0.04 eV, which is our DFT code's difference from it on single points at a charge of 0, each with its own elements. That is because VASP's PAW files here are lighter."}, "values": {"host_band_gap_in_HSE06_eV": 5.51, "stable_charges": [3, 2, 1, 0, -1, -3], "further_charges_may_be_stable": true, "transition_levels": [{"charges": "+3/+2", "above_valence_band_eV": 0.3, "below_conduction_band_eV": 5.21}, {"charges": "+2/+1", "above_valence_band_eV": 0.6, "below_conduction_band_eV": 4.91}, {"charges": "+1/0", "above_valence_band_eV": 1.92, "below_conduction_band_eV": 3.59}, {"charges": "0/-1", "above_valence_band_eV": 2.9, "below_conduction_band_eV": 2.62}, {"charges": "-1/-3", "above_valence_band_eV": 4.54, "below_conduction_band_eV": 0.98}], "formation_energy_with_fermi_level_at_valence_band_top_eV": {"+3": 2.71, "+2": 3.01, "+1": 3.61, "0": 5.53, "-1": 8.43, "-3": 17.5}, "formation_energy_with_fermi_level_in_mid_gap_eV": 5.53, "growth_for_these_energies": {"favours_the_defect": "most", "chemical_potentials_from_elements_at_0_K_eV": {"P": 0.0}, "in_equilibrium_with": ["elemental P"]}, "unpaired_electrons": {"+3": 0, "+2": 1, "+1": 2, "0": 1, "-1": 0, "-3": 0}, "capture_of_a_carrier": {"charge_before": -1, "captures": "hole", "zero_phonon_line_eV": 2.9, "relaxation_energy_eV": 0.69, "mean_phonon_energy_meV": 96, "huang_rhys_factor": 7.2, "classical_barrier_to_nonradiative_capture_eV": 1.77, "emission_peak_if_radiative_eV": 2.21, "emission_width_at_300_K_eV": 0.62}}, "bader_charges": {"method": "Bader's partition of r²SCAN+rVV10's density in our DFT code, on VASP's structures and spins, in units of e. They are usually much smaller than formal charges.", "by_the_cell's_charge": {"+3": {"guest": 1.91, "nearest_neighbours": [{"element": "B", "count": 1, "mean_charge": 2.24, "in_the_perfect_crystal": 2.31}, {"element": "N", "count": 3, "mean_charge": -2.19, "in_the_perfect_crystal": -2.31}]}, "+2": {"guest": 1.17, "nearest_neighbours": [{"element": "B", "count": 1, "mean_charge": 2.26, "in_the_perfect_crystal": 2.31}, {"element": "N", "count": 2, "mean_charge": -2.2, "in_the_perfect_crystal": -2.31}]}, "+1": {"guest": 0.54, "nearest_neighbours": [{"element": "N", "count": 1, "mean_charge": -2.28, "in_the_perfect_crystal": -2.31}]}, "0": {"guest": 0.12, "nearest_neighbours": [{"element": "B", "count": 3, "mean_charge": 2.22, "in_the_perfect_crystal": 2.31}, {"element": "N", "count": 1, "mean_charge": -2.27, "in_the_perfect_crystal": -2.31}]}, "−1": {"guest": -0.23, "nearest_neighbours": [{"element": "B", "count": 3, "mean_charge": 2.1, "in_the_perfect_crystal": 2.31}, {"element": "N", "count": 1, "mean_charge": -2.21, "in_the_perfect_crystal": -2.31}]}, "−3": {"guest": -1.03, "nearest_neighbours": [{"element": "B", "count": 4, "mean_charge": 1.98, "in_the_perfect_crystal": 2.31}, {"element": "N", "count": 1, "mean_charge": -2.16, "in_the_perfect_crystal": -2.31}]}}}, "second_code": {"method": "Our DFT code repeated the stable states in r²SCAN+rVV10 as single points on VASP's structures and spins, with its own PAW files and its own energies of the elements. It then searched each for a lower electronic state, with the spin free and the atoms held. The structures, the band edges, any change in a larger supercell and any hydrogen-like estimate are taken from the first calculation, so those aren't checked.", "levels_above_valence_band": {"(+3/+2)": {"VASP_eV": 0.3, "dft_eV": 0.36, "difference_as_percent_of_the_gap": 1.0}, "(+2/+1)": {"VASP_eV": 0.6, "dft_eV": 0.61, "difference_as_percent_of_the_gap": 0.1}, "(+1/0)": {"VASP_eV": 1.92, "dft_eV": 1.92, "difference_as_percent_of_the_gap": 0.0}, "(0/−1)": {"VASP_eV": 2.9, "dft_eV": 2.86, "difference_as_percent_of_the_gap": -0.6}, "(−1/−3)": {"VASP_eV": 4.54, "dft_eV": 4.51, "difference_as_percent_of_the_gap": -0.5}}, "formation_energy_from_the_elements_in_mid_gap": {"VASP_eV": 5.5, "dft_eV": 5.53, "difference_as_percent": 0.7}, "search_by_charge": {"+3": "It found no state more than 0.05 eV lower.", "+2": "It found no state more than 0.05 eV lower.", "+1": "It found no state more than 0.05 eV lower.", "0": "It found no state more than 0.05 eV lower.", "−1": "It found no state more than 0.05 eV lower.", "−3": "It found no state more than 0.05 eV lower."}}, "g0w0": {"method": "Our DFT code ran G₀W₀ from r²SCAN, without spin–orbit coupling, on the host's own cell, with a k-mesh of 6×6×2, and on the defect's closed shells, with the supercell's 96 sites and one k-point. A closed shell's quasiparticle gives the level with the atoms held, and our own code corrects that for the cell's size, taking its charge as a point. VASP's energy of the relaxation that follows is added where an electron leaves, and subtracted where one arrives. A level that takes several electrons at once is the mean of its steps. These levels weren't converged in the cell's size or checked against measurements, and a d or f level can depend strongly on the functional from which G₀W₀ starts.", "host's_gap_eV": 6.34, "levels": {"(+3/+2)": {"r²SCAN+rVV10's_level_as_percent_of_HSE06's_gap": 5, "G₀W₀'s_level_above_its_valence_band_eV": 0.66, "as_percent_of_its_gap": 10, "steps": [{"from_charge": 3, "to_charge": 2, "G₀W₀'s_level_with_the_atoms_held_eV": 2.31, "r²SCAN+rVV10's_relaxation_energy_eV": 1.56, "change_in_a_larger_supercell_eV": -0.09}]}, "(0/−1)": {"r²SCAN+rVV10's_level_as_percent_of_HSE06's_gap": 53, "G₀W₀'s_level_above_its_valence_band_eV": 3.2, "as_percent_of_its_gap": 50, "steps": [{"from_charge": -1, "to_charge": 0, "G₀W₀'s_level_with_the_atoms_held_eV": 2.48, "r²SCAN+rVV10's_relaxation_energy_eV": 0.69, "change_in_a_larger_supercell_eV": 0.03}]}, "(−1/−3)": {"r²SCAN+rVV10's_level_as_percent_of_HSE06's_gap": 82, "G₀W₀'s_level_above_its_valence_band_eV": 5.0, "as_percent_of_its_gap": 79, "steps": [{"from_charge": -1, "to_charge": -2, "G₀W₀'s_level_with_the_atoms_held_eV": 6.7, "r²SCAN+rVV10's_relaxation_energy_eV": 1.1, "change_in_a_larger_supercell_eV": -0.07}, {"from_charge": -3, "to_charge": -2, "G₀W₀'s_level_with_the_atoms_held_eV": 3.82, "r²SCAN+rVV10's_relaxation_energy_eV": 0.78, "change_in_a_larger_supercell_eV": -0.13}]}}}}, "HSE06": {"method": {"name": "HSE06 supercell at one k-point, with the atoms relaxed from where r²SCAN+rVV10 left them after a search in PBEsol, and corrected for its size, with r²SCAN+rVV10's changes of energy in a larger supercell of 200 atoms", "program": "Our DFT code, after the semilocal runs in VASP 6.6.1, with our own scripts for the search, the relaxations and the size correction", "known_error": "As it's run here, against 9 measured levels of interstitials (all in Si or Ge), this method was 0.13 eV off on average, or 12% of the gap (28% at worst), where guessing mid-gap is 26% off. Any that it didn't find in the gap (2) count as at its edge. That missed our pass mark, since it lacked over a fifth of the levels. It gave no value for 1 more. The tests of the method as it's run here weren't blind: the calculation, and our rules for which values count, were refined after results on those cases had been seen, though nothing was fitted to them."}, "values": {"host_band_gap_eV": 5.51, "stable_charges": [3, 2, 1, 0, -1, -3], "further_charges_may_be_stable": true, "transition_levels": [{"charges": "+3/+2", "above_valence_band_eV": 0.42, "below_conduction_band_eV": 5.1}, {"charges": "+2/+1", "above_valence_band_eV": 0.74, "below_conduction_band_eV": 4.78}, {"charges": "+1/0", "above_valence_band_eV": 1.85, "below_conduction_band_eV": 3.67}, {"charges": "0/-1", "above_valence_band_eV": 2.79, "below_conduction_band_eV": 2.72}, {"charges": "-1/-3", "above_valence_band_eV": 4.44, "below_conduction_band_eV": 1.07}], "capture_of_a_carrier": {"charge_before": -1, "captures": "hole", "zero_phonon_line_eV": 2.79, "relaxation_energy_eV": 0.7, "mean_phonon_energy_meV": 101, "huang_rhys_factor": 7.0, "classical_barrier_to_nonradiative_capture_eV": 1.55, "emission_peak_if_radiative_eV": 2.09, "emission_width_at_300_K_eV": 0.64}}}, "DD-RSH-CAM": {"method": {"name": "DD-RSH-CAM supercell at one k-point, with the atoms relaxed from where r²SCAN+rVV10 left them after a search in PBEsol, and corrected for its size, with r²SCAN+rVV10's changes of energy in a larger supercell of 200 atoms", "program": "Our DFT code, after the semilocal runs in VASP 6.6.1, with our own scripts for the search, the relaxations and the size correction", "known_error": "As it's run here, against 9 measured levels of interstitials (all in Si or Ge), this method was 0.23 eV off on average, or 20% of the gap (54% at worst), and mostly too high, where guessing mid-gap is 26% off. Any that it didn't find in the gap (2) count as at its edge. That missed our pass mark, since it lacked over a fifth of the levels. It gave no value for 1 more. The tests of the method as it's run here weren't blind: the calculation, and our rules for which values count, were refined after results on those cases had been seen, though nothing was fitted to them."}, "values": {"host_band_gap_eV": 6.73, "stable_charges": [3, 2, 1, 0, -1, -3], "further_charges_may_be_stable": true, "transition_levels": [{"charges": "+3/+2", "above_valence_band_eV": 1.11, "below_conduction_band_eV": 5.62}, {"charges": "+2/+1", "above_valence_band_eV": 1.37, "below_conduction_band_eV": 5.36}, {"charges": "+1/0", "above_valence_band_eV": 2.56, "below_conduction_band_eV": 4.17}, {"charges": "0/-1", "above_valence_band_eV": 3.54, "below_conduction_band_eV": 3.19}, {"charges": "-1/-3", "above_valence_band_eV": 5.22, "below_conduction_band_eV": 1.51}], "capture_of_a_carrier": {"charge_before": -1, "captures": "hole", "zero_phonon_line_eV": 3.54, "relaxation_energy_eV": 0.8, "mean_phonon_energy_meV": 101, "huang_rhys_factor": 7.9, "classical_barrier_to_nonradiative_capture_eV": 2.35, "emission_peak_if_radiative_eV": 2.74, "emission_width_at_300_K_eV": 0.68}}}}, "agreement": "The functionals r²SCAN+rVV10, HSE06 and DD-RSH-CAM agree that this defect can turn positive (a donor level) or negative (an acceptor level), and that it is stable at a charge of +3, +2, +1, 0, −1 and −3. A level counts here however deep it is, and needn't dope the crystal. Further charges may be stable in each. Of the levels that can be compared, (+3/+2) differs most: r²SCAN+rVV10, HSE06 and DD-RSH-CAM put it 5%, 8% and 16% of the way up their gaps, and differ by 11% of the gap. These results aren't independent: the hybrids start from r²SCAN+rVV10's structures and spins, or from each other's, and try no other charge, and r²SCAN+rVV10 takes HSE06's band edges.", "formation_energy_from_the_elements_in_mid_gap": {"about": "The guest comes from its element at 0 K, and any atom that it replaces returns to its own, so no compound limits their chemical potentials. The Fermi level is in the middle of HSE06's gap, and each method has its own lowest charge there. The elements have r²SCAN's structures and magnetic orders in each method, but for weak moments and moves worth under 0.05 eV, and any change that r²SCAN found in a larger supercell is added in each. Unless it's noted otherwise, the r²SCAN and rev-vdW-DF2 values are VASP's, shifted by our DFT code's difference from it on single points in r²SCAN. The HSE06 value comes from the same code and supercells as its levels, with no dispersion forces. The rev-vdW-DF2 value comes from single points in VASP on r²SCAN's structures and spins, at each charge within 0.5 eV of the lowest in r²SCAN. HSE06's and rev-vdW-DF2's formation energies haven't been checked against measurements.", "r²SCAN+rVV10": {"program": "VASP, shifted towards our DFT code", "charge": 0, "energy_eV": 5.53}, "HSE06": {"program": "our DFT code", "charge": 0, "energy_eV": 5.86, "by_charge_with_fermi_level_at_valence_band_top_eV": {"+3": 2.86, "+2": 3.28, "+1": 4.01, "0": 5.86, "−1": 8.65, "−3": 17.54}}, "rev-vdW-DF2": {"program": "VASP, shifted towards our DFT code", "charge": 0, "energy_eV": 5.25}, "agreement": {"on_the_sign": "they agree", "spread_eV": 0.61, "spread_as_percent_of_the_mean_size": 11}}, "explaining_quantities": {"about": "These are for the first supercell, and the charges that came out stable, except those whose energy is only an estimate. Each functional relaxes from the last one's structure, and stops once it's predicted to gain under 8 meV more (16 in r²SCAN, after its first step), so distances may be a few hundredths of an Å off its own minimum, or still the last one's. One k-point can split bonds that should be equal, by as much as 6% for a soft centre in a narrow gap, and so a splitting of that size doesn't show a real distortion. A guest's move off its site may be false too. Orbitals are Kohn–Sham ones at the supercell's one k-point, which misses the band edges, and count from that functional's own valence-band top with no correction for the cell's charge, so they aren't transition levels. The nearest atoms needn't all be bonded.", "host_band_edges_on_r²SCAN+rVV10's_structure_with_the_mean_potentials_aligned": {"r²SCAN+rVV10": {"valence_band_top_eV": 0.0, "conduction_band_bottom_eV": 4.76}, "HSE06": {"valence_band_top_eV": -0.55, "conduction_band_bottom_eV": 4.96}}, "host_static_permittivity_in_r²SCAN_principal_values": [3.2, 6.3, 6.3], "r²SCAN+rVV10": {"moments_and_shares": "within VASP's atomic spheres", "by_charge": {"+3": {"nearest_atoms_Å": {"N": [1.82, 1.82, 1.82], "B": [2.03]}, "largest_move_of_a_host_atom_Å": 1.21, "the_cell's_moment_μB": 0, "highest_filled_orbital": {"eV": -0.17, "percent_on_the_guest": 0}, "lowest_empty_orbital": {"eV": 2.77, "percent_on_the_guest": 46}}, "+2": {"nearest_atoms_Å": {"N": [1.87, 1.87, 2.54], "B": [2.21]}, "largest_move_of_a_host_atom_Å": 1.1, "the_cell's_moment_μB": 1, "moment_on_the_guest_μB": 0.39, "highest_filled_orbital": {"eV": 0.65, "percent_on_the_guest": 49}, "lowest_empty_orbital": {"eV": 2.34, "percent_on_the_guest": 61}}, "+1": {"nearest_atoms_Å": {"N": [1.89], "B": [2.32, 2.37, 2.4]}, "largest_move_of_a_host_atom_Å": 0.58, "the_cell's_moment_μB": 2, "moment_on_the_guest_μB": 0.72, "highest_filled_orbital": {"eV": 0.46, "percent_on_the_guest": 45}, "lowest_empty_orbital": {"eV": 2.11, "percent_on_the_guest": 59}}, "0": {"nearest_atoms_Å": {"N": [1.9], "B": [2.0, 2.24, 2.27]}, "largest_move_of_a_host_atom_Å": 0.57, "the_cell's_moment_μB": 1, "moment_on_the_guest_μB": 0.34, "highest_filled_orbital": {"eV": 1.39, "percent_on_the_guest": 40}, "lowest_empty_orbital": {"eV": 2.45, "percent_on_the_guest": 51}}, "-1": {"nearest_atoms_Å": {"N": [1.89], "B": [1.99, 2.01, 2.01]}, "largest_move_of_a_host_atom_Å": 0.64, "the_cell's_moment_μB": 0, "highest_filled_orbital": {"eV": 1.69, "percent_on_the_guest": 36}, "lowest_empty_orbital": {"eV": 4.39, "percent_on_the_guest": 17}}, "-3": {"nearest_atoms_Å": {"B": [1.95, 1.95, 1.97, 1.97], "N": [2.31]}, "largest_move_of_a_host_atom_Å": 1.09, "the_cell's_moment_μB": 0, "highest_filled_orbital": {"eV": 1.65, "percent_on_the_guest": 23}, "lowest_empty_orbital": {"eV": 5.14, "percent_on_the_guest": 0}}}}, "HSE06": {"moments_and_shares": "Hirshfeld's and Voronoi's, in our DFT code", "by_charge": {"+3": {"nearest_atoms_Å": {"N": [1.81, 1.81, 1.81], "B": [2.04]}, "largest_move_of_a_host_atom_Å": 1.21, "the_cell's_moment_μB": 0, "highest_filled_orbital": {"eV": -0.15, "percent_on_the_guest": 0}, "lowest_empty_orbital": {"eV": 3.71, "percent_on_the_guest": 44}}, "+2": {"nearest_atoms_Å": {"N": [1.84, 1.84, 2.53], "B": [2.2]}, "largest_move_of_a_host_atom_Å": 1.1, "the_cell's_moment_μB": 1, "moment_on_the_guest_μB": 0.62, "highest_filled_orbital": {"eV": 0.79, "percent_on_the_guest": 50}, "lowest_empty_orbital": {"eV": 3.14, "percent_on_the_guest": 56}}, "+1": {"nearest_atoms_Å": {"N": [1.86], "B": [2.32, 2.35, 2.37]}, "largest_move_of_a_host_atom_Å": 0.55, "the_cell's_moment_μB": 2, "moment_on_the_guest_μB": 1.21, "highest_filled_orbital": {"eV": 0.59, "percent_on_the_guest": 46}, "lowest_empty_orbital": {"eV": 2.93, "percent_on_the_guest": 54}}, "0": {"nearest_atoms_Å": {"N": [1.87], "B": [1.97, 2.27, 2.28]}, "largest_move_of_a_host_atom_Å": 0.53, "the_cell's_moment_μB": 1, "moment_on_the_guest_μB": 0.57, "highest_filled_orbital": {"eV": 1.51, "percent_on_the_guest": 37}, "lowest_empty_orbital": {"eV": 3.24, "percent_on_the_guest": 49}}, "-1": {"nearest_atoms_Å": {"N": [1.88], "B": [1.98, 2.0, 2.01]}, "largest_move_of_a_host_atom_Å": 0.62, "the_cell's_moment_μB": 0, "highest_filled_orbital": {"eV": 1.82, "percent_on_the_guest": 34}, "lowest_empty_orbital": {"eV": 5.2, "percent_on_the_guest": 16}}, "-3": {"nearest_atoms_Å": {"B": [1.95, 1.95, 1.96, 1.96], "N": [2.3]}, "largest_move_of_a_host_atom_Å": 1.09, "the_cell's_moment_μB": 0, "highest_filled_orbital": {"eV": 1.75, "percent_on_the_guest": 21}, "lowest_empty_orbital": {"eV": 5.89, "percent_on_the_guest": 1}}}}, "DD-RSH-CAM": {"moments_and_shares": "Hirshfeld's and Voronoi's, in our DFT code", "by_charge": {"+3": {"nearest_atoms_Å": {"N": [1.81, 1.81, 1.81], "B": [2.04]}, "largest_move_of_a_host_atom_Å": 1.22, "the_cell's_moment_μB": 0, "highest_filled_orbital": {"eV": -0.15, "percent_on_the_guest": 0}, "lowest_empty_orbital": {"eV": 4.91, "percent_on_the_guest": 45}}, "+2": {"nearest_atoms_Å": {"N": [1.84, 1.84, 2.52], "B": [2.19]}, "largest_move_of_a_host_atom_Å": 1.11, "the_cell's_moment_μB": 1, "moment_on_the_guest_μB": 0.63, "highest_filled_orbital": {"eV": 0.83, "percent_on_the_guest": 50}, "lowest_empty_orbital": {"eV": 4.35, "percent_on_the_guest": 56}}, "+1": {"nearest_atoms_Å": {"N": [1.85], "B": [2.31, 2.34, 2.37]}, "largest_move_of_a_host_atom_Å": 0.55, "the_cell's_moment_μB": 2, "moment_on_the_guest_μB": 1.23, "highest_filled_orbital": {"eV": 0.59, "percent_on_the_guest": 46}, "lowest_empty_orbital": {"eV": 4.09, "percent_on_the_guest": 54}}, "0": {"nearest_atoms_Å": {"N": [1.88], "B": [1.95, 2.3, 2.31]}, "largest_move_of_a_host_atom_Å": 0.53, "the_cell's_moment_μB": 1, "moment_on_the_guest_μB": 0.6, "highest_filled_orbital": {"eV": 1.62, "percent_on_the_guest": 37}, "lowest_empty_orbital": {"eV": 4.47, "percent_on_the_guest": 50}}, "-1": {"nearest_atoms_Å": {"N": [1.87], "B": [1.99, 2.01, 2.01]}, "largest_move_of_a_host_atom_Å": 0.62, "the_cell's_moment_μB": 0, "highest_filled_orbital": {"eV": 2.02, "percent_on_the_guest": 36}, "lowest_empty_orbital": {"eV": 6.45, "percent_on_the_guest": 16}}, "-3": {"nearest_atoms_Å": {"B": [1.95, 1.95, 1.95, 1.96], "N": [2.29]}, "largest_move_of_a_host_atom_Å": 1.09, "the_cell's_moment_μB": 0, "highest_filled_orbital": {"eV": 1.92, "percent_on_the_guest": 21}, "lowest_empty_orbital": {"eV": 7.13, "percent_on_the_guest": 1}}}}}, "structure": {"host": {"relaxed_in": "r²SCAN+rVV10", "relaxed_by": "our DFT code", "cell": {"a": 2.501, "c": 6.529}, "sites": [["B", "2c", "1/3", "2/3", 0.25], ["N", "2d", "1/3", "2/3", 0.75]], "starting_structure": "a measured one from the Crystallography Open Database"}, "defect_in_r²SCAN+rVV10": {"supercell_vectors_Å": [[3.751, -6.497, 6.529], [-7.502, 0.0, 6.529], [-5.001, -8.662, 0.0]], "the_16_nearest_atoms_from_the_guest_by_charge_Å": {"+3": [["N", 1.2, -0.7, 1.18], ["N", 0.0, 1.37, 1.2], ["N", -1.2, -0.7, 1.18], ["B", 0.0, -0.02, 2.03], ["B", -2.55, 0.02, 1.05], ["B", 2.55, 0.01, 1.05], ["B", -1.3, 2.18, 1.08], ["B", 1.25, -2.23, 1.03], ["B", 1.29, 2.18, 1.09], ["B", -1.25, -2.23, 1.06], ["N", 0.0, -0.04, -2.85], ["B", 0.0, 1.4, -2.68], ["B", 1.24, -0.76, -2.68], ["N", 2.5, 1.43, 1.01], ["N", -2.51, 1.44, 0.99], ["B", -1.25, -0.76, -2.69]], "+2": [["N", 0.82, -0.92, 1.4], ["N", -0.39, 1.15, 1.42], ["B", -0.47, -0.28, 2.14], ["N", -1.69, -0.98, 1.62], ["B", 0.9, 1.96, 1.4], ["B", 2.16, -0.21, 1.38], ["N", -0.41, -0.27, -2.67], ["B", -0.4, 1.18, -2.52], ["N", 2.13, 1.22, 1.4], ["B", 0.85, -0.99, -2.51], ["B", -1.69, 1.93, 1.26], ["B", 0.84, -2.43, 1.24], ["B", -1.66, -0.99, -2.48], ["N", 0.85, 1.9, -2.4], ["N", 2.09, -0.27, -2.38], ["B", -2.92, -0.26, 1.32]], "+1": [["N", -0.1, 0.01, 1.89], ["B", 1.21, -0.75, 1.84], ["B", -0.1, 1.52, 1.82], ["B", -1.41, -0.74, 1.79], ["B", -0.1, -0.01, -2.41], ["N", 1.16, -0.74, -2.3], ["N", -0.1, 1.44, -2.3], ["N", -1.36, -0.74, -2.3], ["N", 2.42, 0.01, 1.75], ["N", 1.16, -2.17, 1.71], ["N", 1.16, 2.19, 1.74], ["N", -1.36, -2.16, 1.7], ["N", -1.36, 2.19, 1.68], ["N", -2.61, 0.01, 1.65], ["B", 2.41, -0.01, -2.09], ["B", 1.16, 2.16, -2.11]], "0": [["N", 0.06, 0.03, 1.89], ["B", -1.21, -0.71, 1.43], ["B", 0.06, 1.51, 1.66], ["B", 1.35, -0.71, 1.69], ["B", 0.05, 0.0, -2.48], ["N", -1.21, -0.73, -2.41], ["N", 0.05, 1.45, -2.41], ["N", 1.31, -0.73, -2.4], ["N", -2.48, 0.03, 1.51], ["N", -1.21, -2.17, 1.55], ["N", -1.21, 2.2, 1.55], ["N", 1.3, -2.15, 1.55], ["N", 1.32, 2.21, 1.65], ["N", 2.58, 0.03, 1.64], ["B", -2.47, 1.46, 1.47], ["B", 0.04, -2.87, 1.5]], "-1": [["N", -0.04, 0.0, 1.89], ["B", 1.22, -0.72, 1.4], ["B", -1.28, -0.72, 1.37], ["B", -0.03, 1.44, 1.41], ["B", -0.04, -0.03, -2.52], ["N", 1.22, -0.75, -2.47], ["N", -0.04, 1.43, -2.48], ["N", -1.3, -0.75, -2.49], ["N", 1.22, -2.2, 1.48], ["N", -2.56, 0.01, 1.42], ["N", 2.5, 0.01, 1.52], ["N", -1.29, -2.19, 1.46], ["N", -1.31, 2.18, 1.46], ["N", 1.24, 2.18, 1.53], ["B", 2.48, 1.44, 1.48], ["B", -0.03, -2.9, 1.42]], "-3": [["B", 0.03, 1.33, -1.42], ["B", -1.14, -0.69, -1.43], ["B", 1.19, -0.69, -1.41], ["B", 0.03, -0.01, 1.97], ["N", 0.03, -0.01, -2.31], ["N", -1.24, -0.75, 2.35], ["N", 0.03, 1.46, 2.35], ["N", 1.31, -0.75, 2.35], ["N", -1.25, 2.16, -1.5], ["N", -2.49, 0.0, -1.51], ["N", 1.3, 2.16, -1.51], ["N", -1.22, -2.2, -1.52], ["N", 2.55, 0.0, -1.49], ["N", 1.28, -2.2, -1.5], ["B", -2.48, 1.44, -1.44], ["B", 2.54, 1.43, -1.44]]}}}, "notes": {"on all the methods": ["Charges from +3 to −3 were calculated, in a supercell of 96 atoms whose images lie 9.9 Å apart. There, at one mean-value k-point, away from Γ, VASP relaxed 102 defect structures with PBEsol, and then, with r²SCAN+rVV10, the best at each charge that the defect held. A relaxation stops, often at its first step in the second functional, once it is predicted to gain under 4 meV more in the first or 8 meV in the second (16 after its first step), and that gain is counted. One that runs out of steps may have up to 50 meV left. The size correction (after Kumagai and Oba) uses a static permittivity of 3.2 to 6.3 by axis. Of the structures in PBEsol, 56 began from random places, at charges of +3, +2, +1, 0, −1 and −2. Where PBEsol left other forms near the best there, the lowest few were relaxed in r²SCAN+rVV10 too. Last, 15 in PBEsol began from the best structure of a nearby charge, which led to a lower state at a charge of −3. That stage, with its finds carried to nearby charges, lowered the first supercell's own state by 1.87 eV at −3.", "Only its likeliest places and some random ones were calculated, so a lower one may have been missed.", "A guest that takes a host atom's site, and leaves that atom between the others, can count as this defect too, but the search often misses such forms. The values aren't compared with those of the two as separate defects, which may cost less.", "Only the nearest neighbours are listed, so longer bonds may be left out.", "Every value leaves out spin–orbit coupling, which in r²SCAN+rVV10 hardly changes the host's gap.", "The host was relaxed with its symmetry kept. On a coarser k-mesh that both codes took, VASP's gap with the supercell's PAW files differs from our DFT code's in HSE06 by −0.008 eV (−0.1%), and in DD-RSH-CAM by −0.008 eV (−0.1%).", "DD-RSH-CAM's share of exact exchange comes from the electronic permittivity in r²SCAN, and wasn't made self-consistent. Fitted to the screening in the random-phase approximation on r²SCAN's bands, its inverse range is 1.42 Å⁻¹.", "The search can still miss a lower structure. In 91 settled defects of a random sample, twelve further random starting structures at each charge that they held lowered the least energy at some Fermi level by over 0.1 eV in 11, in r²SCAN's first supercell. The median of those falls was 0.4 eV (17% of the gap), and the largest 1.9 eV. Counting unstable charges too, 27 of 424 states fell by over 0.1 eV. This record's values include no such further random structures.", "To scale any error here, 0.1 eV is 1.8% of this crystal's gap in HSE06. The tests and other runs of ours that the methods' notes cite mostly used earlier builds of the programs."], "on r²SCAN+rVV10": ["Aligned by the mean electrostatic potential, HSE06's valence-band top lies 0.55 eV below r²SCAN+rVV10's, and its conduction-band bottom 0.21 eV above r²SCAN+rVV10's, whose gap is 4.76 eV with the supercell's settings. Unless it is said below, a deep level stays put while those edges move, so its depth changes by that edge's shift.", "With r²SCAN+rVV10, VASP also relaxed the states that are stable or nearly so in a larger supercell, of 200 atoms whose images lie 12.5 Å apart, and corrected them likewise. That changed their energies by 0.00 eV at +3, −0.09 eV at +2, −0.06 eV at +1, −0.06 eV at 0, −0.04 eV at −1, −0.10 eV at −2, −0.06 eV at −2 with the hole trapped and −0.23 eV at −3. The results include those changes, while the structures and the relaxation that follows a capture are the first cell's. Any other charge takes the change of the nearest one that was repeated without a trapped carrier. Counting from the valence-band top, the first cell alone gave (+3/+2) at 0.39 eV; (+2/+1) at 0.58 eV; (+1/0) at 1.92 eV; (0/−1) at 2.87 eV; (−1/−3) at 4.64 eV.", "The level (−1/−3) takes more than one electron at once (negative U), and there the charge −2 lies 0.37 eV higher with its hole self-trapped (and its self-interaction taken out).", "At a charge of −3, it has 4 B at 1.96 Å and 1 N at 2.31 Å, and one N atom has moved 1.1 Å away from it. At a charge of −1, it has 1 N at 1.89 Å and 3 B at 2.00 Å. At a charge of 0, with one unpaired electron and 59% of the atoms' spin on one P, it has 1 N at 1.90 Å and 3 B at 2.00 to 2.27 Å. At a charge of +1, with two unpaired electrons and 64% of the atoms' spin on one P, it has 1 N at 1.89 Å. At a charge of +2, with one unpaired electron and 66% of the atoms' spin on one P, it has 2 N at 1.87 Å and 1 B at 2.21 Å, and one B atom has moved 1.1 Å away from it.", "At a charge of −1 the defect can capture a hole from the valence-band top, which frees 2.90 eV. The atoms then move, by 1.2 amu^½ Å in mass-weighted distance, and give 0.69 eV to phonons, so the emission peaks at 2.21 eV. Of that relaxation, 0.13 eV is the correction for the cell's size, mostly for the ions' polarisation beyond it. The motion and its forces are only those within the cell. By the forces that set off that motion, the phonons' mean energy is 96 meV, and so the Huang–Rhys factor is 7.2. That makes the band 0.61 eV wide at half its height in the cold, and 0.62 eV at 300 K. The two states' parabolas cross 1.8 eV up, which is the classical barrier to capture without light. Any error in HSE06's gap passes into these energies. Stiff modes rule the phonons' mean energy, so the Huang–Rhys factor is a lower bound. In our tests of an earlier version of this method in GaN, emission peaks were 0.15 to 0.9 eV too low, or 4 to 26% of its gap.", "Each layer's mean position in its plane was held, since in a supercell one defect can make whole layers slide, as it couldn't in a large crystal. The search stops at a charge of +3, though the defect may have more electrons to lose. So a level may be missing, and the formation energy too high where the Fermi level is low.", "With the Fermi level at the valence-band top, the formation energy is 13.34 eV at a charge of −2. By these runs that charge is never stable.", "The size correction reaches 4.1 eV in the first supercell, so the energy at a charge of +3, +2 and −3 is less sure. The level (+3/+2) lies inside r²SCAN's own valence band, and would leave the gap if it moved with that edge to HSE06's. Its structure at a charge of +3 isn't described here, and may differ by bonds that are broken or made. HSE06 often makes so wide a gap too narrow, by a few tenths of an eV or, in the widest, by over 2 eV, so levels may lie further from one edge or both than is given, and one just inside the true gap may be missed. The edges' error also passes into the formation energies of charged states, and of those with a shallow or localised carrier.", "The chemical potentials rest on energies at 0 K in r²SCAN+rVV10, by our DFT code, of the elements, the host and any competing phases, each relaxed within its symmetry and searched for lower magnetic states in small cells. Those phases were picked from lists of known and predicted crystals by earlier calculations and learned potentials' estimates, so one may have been missed. Unmeasured cells that seem to be only the host with a little of the guest weren't counted."], "on HSE06": ["Our DFT code then relaxed the perfect cell and eight of the defect's structures in HSE06, on the same lattice but without dispersion forces. The perfect cell's atoms hardly moved. The valence-band top is the perfect cell's highest level, moved by HSE06's step from its k-point to the true top, and the gap of 5.5 eV is HSE06's by our DFT code.", "At each structure's end our DFT code searched for a lower electronic state, with the net spin free. The atoms were held in that search, so it can miss a state that is lower only once they have moved. For the states that count it found none more than 0.03 eV lower.", "With r²SCAN+rVV10, VASP also relaxed the states that are stable or nearly so in a larger supercell, of 200 atoms whose images lie 12.5 Å apart, and corrected them likewise. That changed their energies by 0.00 eV at +3, −0.09 eV at +2, −0.06 eV at +1, −0.06 eV at 0, −0.04 eV at −1, −0.06 eV at −2 and −0.23 eV at −3. HSE06 wasn't run in that cell, and its energies at those charges are given the same changes. Any other charge takes the change of the nearest one that was repeated without a trapped carrier. Where its own hole is spread and not trapped, that state takes the change of the one without it.", "As the Fermi level rises through the gap, the defect's charge goes from +3 to +2, then +1, then 0, then −1, then −3. (+3/+2) lies 0.42 eV above the valence-band top and 5.10 eV below the conduction-band bottom. (+2/+1) lies 0.74 eV above the valence-band top and 4.78 eV below the conduction-band bottom. (+1/0) lies 1.85 eV above the valence-band top and 3.67 eV below the conduction-band bottom. (0/−1) lies 2.79 eV above the valence-band top and 2.72 eV below the conduction-band bottom. (−1/−3) lies 4.44 eV above the valence-band top and 1.07 eV below the conduction-band bottom. It takes more than one electron at once (negative U), and there the charge −2 lies 0.51 eV higher.", "Counting from the valence-band top, the study from r²SCAN+rVV10's energies, in the same gap, has (+3/+2) at 0.30 eV; (+2/+1) at 0.60 eV; (+1/0) at 1.92 eV; (0/−1) at 2.90 eV; (−1/−3) at 4.54 eV.", "At a charge of −3, it has 4 B at 1.96 Å and 1 N at 2.30 Å, and one N atom has moved 1.1 Å away from it. At a charge of −1, it has 1 N at 1.88 Å and 3 B at 2.00 Å. At a charge of 0, with one unpaired electron and 58% of the atoms' spin on one P, it has 1 N at 1.87 Å and 3 B at 1.97 to 2.28 Å. At a charge of +1, with two unpaired electrons and 60% of the atoms' spin on one P, it has 1 N at 1.86 Å. At a charge of +2, with one unpaired electron and 62% of the atoms' spin on one P, it has 2 N at 1.84 Å and 1 B at 2.20 Å, and one B atom has moved 1.1 Å away from it.", "The defect's own relaxation in HSE06 gained 0.02 eV at +3, 0.03 eV at +2, 0.02 eV at +1, 0.03 eV at 0, 0.03 eV at −1, 0.02 eV at −2 and 0.04 eV at −3.", "At a charge of −1 the defect can capture a hole from the valence-band top, which frees 2.79 eV. The atoms then move, by 1.4 amu^½ Å in mass-weighted distance, and give 0.70 eV to phonons, so the emission peaks at 2.09 eV. Of that relaxation, 0.13 eV is the correction for the cell's size, mostly for the ions' polarisation beyond it. The motion and its forces are only those within the cell. By the forces that set off that motion, the phonons' mean energy is 101 meV, and so the Huang–Rhys factor is 7.0. That makes the band 0.63 eV wide at half its height in the cold, and 0.64 eV at 300 K. The two states' parabolas cross 1.5 eV up, which is the classical barrier to capture without light. Any error in HSE06's gap passes into these energies. Stiff modes rule the phonons' mean energy, so the Huang–Rhys factor is a lower bound. This hybrid's light, as it's calculated here, wasn't checked against measurement.", "Each layer's mean position in its plane was held, since in a supercell one defect can make whole layers slide, as it couldn't in a large crystal. The search stops at a charge of +3, though the defect may have more electrons to lose. So a level may be missing where the Fermi level is low.", "HSE06 often makes so wide a gap too narrow, by a few tenths of an eV or, in the widest, by over 2 eV, so levels may lie further from one edge or both than is given, and one just inside the true gap may be missed."], "on DD-RSH-CAM": ["Our DFT code then relaxed the perfect cell and eight of the defect's structures in DD-RSH-CAM, on the same lattice but without dispersion forces. The perfect cell's atoms hardly moved. The valence-band top is the perfect cell's highest level, moved by DD-RSH-CAM's step from its k-point to the true top, and the gap of 6.7 eV is DD-RSH-CAM's by our DFT code. DD-RSH-CAM's share of exact exchange falls from 100% at short range to 26% at long range, which is the inverse of the crystal's electronic permittivity, and is half way between at 0.3 Å.", "At each structure's end our DFT code searched for a lower electronic state, with the net spin free. The atoms were held in that search, so it can miss a state that is lower only once they have moved. For the states that count it found none more than 0.03 eV lower.", "With r²SCAN+rVV10, VASP also relaxed the states that are stable or nearly so in a larger supercell, of 200 atoms whose images lie 12.5 Å apart, and corrected them likewise. That changed their energies by 0.00 eV at +3, −0.09 eV at +2, −0.06 eV at +1, −0.06 eV at 0, −0.04 eV at −1, −0.06 eV at −2 and −0.23 eV at −3. DD-RSH-CAM wasn't run in that cell, and its energies at those charges are given the same changes. Any other charge takes the change of the nearest one that was repeated without a trapped carrier. Where its own hole is spread and not trapped, that state takes the change of the one without it.", "As the Fermi level rises through the gap, the defect's charge goes from +3 to +2, then +1, then 0, then −1, then −3. (+3/+2) lies 1.11 eV above the valence-band top and 5.62 eV below the conduction-band bottom. (+2/+1) lies 1.37 eV above the valence-band top and 5.36 eV below the conduction-band bottom. (+1/0) lies 2.56 eV above the valence-band top and 4.17 eV below the conduction-band bottom. (0/−1) lies 3.54 eV above the valence-band top and 3.19 eV below the conduction-band bottom. (−1/−3) lies 5.22 eV above the valence-band top and 1.51 eV below the conduction-band bottom. It takes more than one electron at once (negative U), and there the charge −2 lies 0.57 eV higher.", "Counting from the valence-band top, the study from r²SCAN+rVV10's energies, in HSE06's gap of 5.5 eV, has (+3/+2) at 0.30 eV; (+2/+1) at 0.60 eV; (+1/0) at 1.92 eV; (0/−1) at 2.90 eV; (−1/−3) at 4.54 eV. That puts (+3/+2) 5.21 eV, (+2/+1) 4.91 eV, (+1/0) 3.59 eV, (0/−1) 2.62 eV and (−1/−3) 0.98 eV below HSE06's conduction-band bottom.", "At a charge of −3, it has 4 B at 1.95 Å and 1 N at 2.29 Å, and one N atom has moved 1.1 Å away from it. At a charge of −1, it has 1 N at 1.87 Å and 3 B at 1.99 to 2.01 Å. At a charge of 0, with one unpaired electron and 60% of the atoms' spin on one P, it has 1 N at 1.88 Å and 1 B at 1.95 Å. At a charge of +1, with two unpaired electrons and 62% of the atoms' spin on one P, it has 1 N at 1.85 Å. At a charge of +2, with one unpaired electron and 63% of the atoms' spin on one P, it has 2 N at 1.84 Å and 1 B at 2.19 Å, and one B atom has moved 1.1 Å away from it.", "The defect's own relaxation in DD-RSH-CAM gained 0.05 eV at +3, 0.06 eV at +2, 0.05 eV at +1, 0.07 eV at 0, 0.05 eV at −1, 0.06 eV at −2 and 0.06 eV at −3.", "At a charge of −1 the defect can capture a hole from the valence-band top, which frees 3.54 eV. The atoms then move, by 1.6 amu^½ Å in mass-weighted distance, and give 0.80 eV to phonons, so the emission peaks at 2.74 eV. Of that relaxation, 0.13 eV is the correction for the cell's size, mostly for the ions' polarisation beyond it. The motion and its forces are only those within the cell. By the forces that set off that motion, the phonons' mean energy is 101 meV, and so the Huang–Rhys factor is 7.9. That makes the band 0.67 eV wide at half its height in the cold, and 0.68 eV at 300 K. The two states' parabolas cross 2.4 eV up, which is the classical barrier to capture without light. Any error in DD-RSH-CAM's gap passes into these energies. Stiff modes rule the phonons' mean energy, so the Huang–Rhys factor is a lower bound. This hybrid's light, as it's calculated here, wasn't checked against measurement.", "Each layer's mean position in its plane was held, since in a supercell one defect can make whole layers slide, as it couldn't in a large crystal. The search stops at a charge of +3, though the defect may have more electrons to lose. So a level may be missing where the Fermi level is low."]}, "run_times": ["HSE06 single point, with a search for lower states, in our DFT code (96 atoms): 127 s on 8 vCPUs (AMD EPYC).", "HSE06 relaxation, with a search for lower states, in our DFT code, 3 runs (96 to 97 atoms): 59 to 573 s each on 8 vCPUs (AMD EPYC, Intel Xeon).", "HSE06 band edges of the host in our DFT code (4 atoms): 4 s on 16 vCPUs (AMD EPYC).", "HSE06 relaxation, with a search for lower states, in our DFT code, 6 runs (97 atoms): 13 to 27 s each on one H200.", "DD-RSH-CAM single point, with a search for lower states, in our DFT code (96 atoms): 214 s on 8 vCPUs (AMD EPYC).", "DD-RSH-CAM relaxation, with a search for lower states, in our DFT code, 3 runs (96 to 97 atoms): 92 to 813 s each on 8 vCPUs (AMD EPYC, Intel Xeon).", "DD-RSH-CAM band edges of the host in our DFT code (4 atoms): 5 s on 16 vCPUs (AMD EPYC).", "DD-RSH-CAM relaxation, with a search for lower states, in our DFT code, 6 runs (97 atoms): 19 to 36 s each on one H200.", "HSE06 single point, with a search for lower states, in our DFT code (97 atoms): 16 s on one H200.", "DD-RSH-CAM single point, with a search for lower states, in our DFT code (97 atoms): 25 s on one H200.", "HSE06 single point of a reference in our DFT code (4 atoms): 54 s on 8 vCPUs (Intel Xeon).", "r²SCAN+rVV10 single point, with a search for lower states, in our DFT code, 7 runs (96 to 97 atoms): 31 to 72 s each on 8 vCPUs (AMD EPYC, Intel Xeon).", "r²SCAN+rVV10 single point of a reference in our DFT code (4 atoms): 4 s on 8 vCPUs (AMD EPYC).", "G₀W₀ of the host in our DFT code (4 atoms): 4 s on 32 vCPUs (AMD EPYC).", "G₀W₀ of a doped supercell in our DFT code, 3 runs (97 atoms): 38 to 132 s each on 16 vCPUs (AMD EPYC, Intel Xeon)."]}